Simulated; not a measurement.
{"formula": "Sc2NiPt3Ga2", "space_group": "P3m1", "property": "optical response and colour of a metal", "method": {"name": "r²SCAN", "program": "dft", "known_error": "In our tests on 21 metals, its reflectance near 633 nm missed the measured one by 4 percentage points in the median, but by 19 to 28 in copper, TiN and AuAl₂, and in an earlier test by 38 in VN."}, "notes": ["The spectrum is that of independent particles, without local fields or spin–orbit coupling. The free electrons' damping isn't calculated, but taken as 0.1 eV. The transitions between bands are smeared by 0.1 eV, and their lifetimes, which would smooth peaks and dips, are left out.", "A reflectance is a flat surface's at normal incidence, and the colour is that of its mirror reflection in daylight. They and ε are means over polarisations. The film is free-standing and has that mean ε, and the sunlight is AM1.5G. The sphere is far smaller than the wavelength, and a value for a range is a mean over photon energy. The dip is the lowest clear local minimum from 390 to 750 nm, and its place is only rough.", "The lowest plasmon is taken as the first energy at which ε₁ rises through zero with an ε₂ under 2, or under 5 if that zero is sharp. The strongest peak of energy loss can lie far higher. Over 8 eV ε₁ often grazes zero, so the plasmon can be many eV wide, and another zero could have counted. Its energy hasn't been tested against measurement."], "structure": {"cell": {"a": 4.219, "c": 8.519}, "sites": [["Sc", "1a", 0, 0, 0], ["Sc", "1b", "1/3", "2/3", 0.4906], ["Ni", "1a", 0, 0, 0.3268], ["Pt", "1a", 0, 0, 0.6417], ["Pt", "1b", "1/3", "2/3", 0.1668], ["Pt", "1b", "1/3", "2/3", 0.8352], ["Ga", "1c", "2/3", "1/3", 0.2536], ["Ga", "1c", "2/3", "1/3", 0.7427]], "relaxed_in": "r²SCAN", "starting_structure": "a calculated one from the Open Quantum Materials Database"}, "values": {"unscreened_plasma_energy_of_free_electrons_eV": 4.56, "least_unscreened_plasma_energy_over_polarisations_eV": 3.45, "polarisation_of_plasmon_and_onset": "across c", "lowest_plasmon_eV": 13.62, "interband_onset_eV": null, "reflectance_percent": {"450 nm": 42, "550 nm": 48, "633 nm": 54, "650 nm": 54}, "permittivity_at_633_nm": {"ε1": -2.1, "ε2": 16}, "dip_in_reflectance": {"wavelength_nm": 470, "reflectance_percent": 41}, "interband_ε2": {"0.5 eV": 80, "0.75 eV": 45, "1 eV": 25, "1.25 eV": 19, "1.5 eV": 19, "2 eV": 15, "3 eV": 14, "5 eV": 7.7}, "plasmonic_quality_−ε1/ε2_at_633_nm": 0.13, "colour_CIELAB": {"L*": 75, "a*": 3, "b*": 7, "C*": 7}, "sunlight_absorbed_by_an_opaque_piece_percent": 42, "daylight_through_a_10_nm_film_percent": 32, "width_of_hyperbolic_range_eV": 0.0, "absorption_of_a_small_sphere_in_water_um2_per_um3": {"400 to 700 nm": 17, "700 to 1350 nm": 6.1}, "mean_interband_ε2_from_800_to_2500_nm": 34}, "ground_state": {"method": "r²SCAN", "program": "dft", "energy_above_hull_meV_per_atom": 28, "magnetic_order": "none"}, "notes_on_the_results": {"notes": ["The free electrons' plasma energy is 4.56 eV (5.0 across c and 3.5 along c). The plasmon is given for light polarised across c, where the crystal conducts best. That polarisation's ε₁ first rises through zero at 2.55 eV, but with an ε₂ of 10 that is too damped to count as a plasmon. The lowest zero that is sharp, or has little loss, is the plasmon at 13.62 eV.", "For light polarised across c, the ε₂ of the transitions between bands is already over 1 at 0.3 eV, the lowest energy that is looked at, so no onset is given. A clear window, in which it stays under 1 just above the plasmon, is looked for only where the plasmon lies under 5 eV.", "At 633 nm, by axis, ε is −5.3 + 15i across c and 4.4 + 16i along c. Depending on the polarisation, it reflects 57% across c and 46% along c, a contrast of 11 points.", "The absorption of a small sphere of it in water has no strong, clear peak between 0.5 and 5 eV, but rises to 59 μm² per μm³ by 5 eV. The sphere's plasmon needs ε₁ near −3.5 and a small ε₂.", "From 1.21 eV to 2.54 eV, ε₁ is negative for one polarisation and positive for another, and that is the widest of several such stretches. But to count as hyperbolic it has to be larger in size than ε₂ in both, and no such range is 0.05 eV wide. Within that stretch it comes nearest at 1.37 eV, where ε is −11 + 22i across c and 6.5 + 13i along c."]}, "run_times": {"this_property": ["r²SCAN single point with independent-particle optics (8 atoms, 500 k-points, 132 bands, k·p interpolation between the k-points): 1.7 min on 4 vCPUs (AMD EPYC)."]}}